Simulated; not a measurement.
{"material": "amorphous Al₀.₅Hf₀.₅O₁.₅N₀.₁₇ on GaN", "family": "amorphous insulators on GaN and silicon carbide", "design": {"channel": "GaN", "host": "Al", "guest": "Hf", "share": 0.5, "nitrogen": 0.1}, "what": "one cell of amorphous Al₀.₅Hf₀.₅O₁.₅N₀.₁₇", "formula": "Al21Hf21N7O63", "method": "Quenched from the melt with the learned potential PET-MAD, which also gave the vibrations, and relaxed with its cell in r²SCAN (our DFT code). The gap with vibrations is from one snapshot, so its difference from the gap at rest is noisy. A gap is at Γ. It passes over one filled level for every 20 anions, and up to as many empty ones that are spread over fewer than ten atoms. The optical permittivity is from r²SCAN in VASP.", "check_against_measurements": {"summary": "Barriers for holes were compared with 18 photoemission values from three groups, mostly of simple oxides on GaN. A change of insulator within one group's values was 0.63 eV off, against 1.03 eV for predicting no change, but among the metal oxides alone it was hardly better than predicting no change. Barriers for electrons failed the same check (1.6 eV off, no better than no change), and oxynitrides, the interface's own dipole and the other properties are unchecked.", "properties": {"barrier for holes": {"bar": "missed, with an error in a change of 0.63 eV, where 0.5 was allowed and predicting no change gives 1.03", "least_change_taken_as_resolved": "0.65 eV"}}, "failed": {"barrier for electrons": "an error in a change of 1.63 eV, against a bar of 0.50 and 1.60 for predicting no change"}}, "known_limit": "Against 12 measured cases on GaN and SiC, ten of this method's conduction edges were within about 0.8 eV, as often high as low. MgO's was about 3 eV too low, and that of an oxide of Al and Ti 1.5 eV too high. So a change in the barrier for electrons between insulators was no better than predicting none.", "caveats": ["By our own rule, a cell is partly crystallised if its cations' strongest Bragg peak is over half a perfect crystal's. Glassy ones have 0.15 to 0.4 of it, and some lie between.", "The hybrid's gaps of these glasses can miss those of real films by about 2 eV either way. Silica's is 9.9 eV against a measured 8.9 (Afanas'ev and Stesmans, 2000), and MgO's barriers on GaN are 2.3 eV for holes and 0.1 for electrons, against a measured 1.2 and 2.8 (Supardan and colleagues, 2019)."], "quench_ps": 14.1, "partly_crystallised": false, "density_g_cm3": 6.655, "optical_permittivity_zz": 3.746, "gap_ev": {"r2scan": 3.97, "hse06": 4.859, "dielectric_dependent_pbe0": 5.748, "dielectric_dependent_pbe0_with_vibrations": 5.474}, "cations": {"Al": {"anions_around": 4.333, "median_bond_angstrom": 1.799}, "Hf": {"anions_around": 6.524, "median_bond_angstrom": 2.115}}, "largest_force_left_ev_angstrom": 0.036, "structure_from_learned_potential": {"lattice_angstrom": [[11.068, 0.0, 0.0], [0.0, 11.068, 0.0], [0.0, 0.0, 11.068]], "sites_fractional": [["Hf", 0.8093, 0.5949, 0.4735], ["Al", 0.0141, 0.1007, 0.2], ["O", 0.6594, 0.106, 0.2327], ["Hf", 0.678, 0.9194, 0.6339], ["N", 0.0553, 0.7823, 0.837], ["O", 0.9257, 0.4577, 0.4651], ["Hf", 0.297, 0.4955, 0.6246], ["Hf", 0.8882, 0.264, 0.9895], ["Hf", 0.6368, 0.7583, 0.9097], ["O", 0.3795, 0.1938, 0.6349], ["Al", 0.3685, 0.4213, 0.3228], ["O", 0.994, 0.1407, 0.5956], ["O", 0.5241, 0.4466, 0.2945], ["O", 0.6559, 0.5584, 0.5821], ["O", 0.1219, 0.7818, 0.5887], ["O", 0.4194, 0.0809, 0.8494], ["O", 0.785, 0.6774, 0.8652], ["O", 0.5337, 0.2043, 0.4055], ["O", 0.4168, 0.0079, 0.4578], ["Hf", 0.3093, 0.7733, 0.5898], ["O", 0.7623, 0.7946, 0.5067], ["O", 0.0462, 0.8344, 0.0669], ["O", 0.4546, 0.4192, 0.7022], ["Hf", 0.3546, 0.2629, 0.819], ["O", 0.5702, 0.9852, 0.0241], ["Hf", 0.6425, 0.2894, 0.2378], ["N", 0.0166, 0.4455, 0.233], ["O", 0.0372, 0.1802, 0.0655], ["O", 0.5259, 0.8059, 0.5906], ["Hf", 0.0548, 0.6635, 0.9727], ["O", 0.3869, 0.8224, 0.9329], ["Al", 0.6782, 0.8441, 0.3775], ["Hf", 0.2834, 0.9677, 0.3328], ["Al", 0.0801, 0.4091, 0.8289], ["O", 0.3115, 0.3184, 0.213], ["O", 0.9009, 0.9981, 0.1754], ["Al", 0.5497, 0.6648, 0.5258], ["Hf", 0.9111, 0.3304, 0.3374], ["O", 0.924, 0.6576, 0.1138], ["Al", 0.6148, 0.434, 0.675], ["Al", 0.8391, 0.5302, 0.8516], ["Hf", 0.7256, 0.9614, 0.1348], ["O", 0.2177, 0.9873, 0.9591], ["O", 0.617, 0.3095, 0.5814], ["O", 0.789, 0.8926, 0.9778], ["O", 0.5241, 0.2622, 0.1098], ["Al", 0.3255, 0.0571, 0.58], ["O", 0.9683, 0.293, 0.8158], ["N", 0.5137, 0.6187, 0.883], ["Hf", 0.5987, 0.5996, 0.2153], ["Al", 0.3825, 0.1938, 0.1321], ["O", 0.0143, 0.1787, 0.3391], ["O", 0.2642, 0.5357, 0.2737], ["O", 0.2877, 0.84, 0.1706], ["Al", 0.074, 0.6692, 0.7113], ["Al", 0.532, 0.0524, 0.3364], ["O", 0.6194, 0.7574, 0.0918], ["Al", 0.3517, 0.6642, 0.8838], ["Hf", 0.2437, 0.4336, 0.0788], ["N", 0.0048, 0.5511, 0.8178], ["Al", 0.1471, 0.1317, 0.9493], ["O", 0.706, 0.4459, 0.805], ["O", 0.754, 0.158, 0.9518], ["O", 0.3564, 0.3803, 0.4737], ["N", 0.8585, 0.9169, 0.687], ["O", 0.9363, 0.6907, 0.3799], ["O", 0.1573, 0.5335, 0.52], ["O", 0.3129, 0.9354, 0.6875], ["Hf", 0.962, 0.8122, 0.2335], ["O", 0.7724, 0.5163, 0.2799], ["Hf", 0.9449, 0.8274, 0.5525], ["Al", 0.3322, 0.9499, 0.8496], ["N", 0.3995, 0.0499, 0.215], ["O", 0.7622, 0.251, 0.404], ["O", 0.6646, 0.0034, 0.4563], ["O", 0.3717, 0.4172, 0.9524], ["O", 0.4364, 0.6824, 0.2008], ["Al", 0.6729, 0.1709, 0.5125], ["O", 0.185, 0.1661, 0.7947], ["Al", 0.288, 0.7004, 0.2644], ["Al", 0.0412, 0.0781, 0.4635], ["O", 0.4016, 0.617, 0.5261], ["Al", 0.881, 0.5072, 0.1507], ["N", 0.2684, 0.6526, 0.7328], ["Al", 0.0301, 0.1616, 0.7426], ["O", 0.234, 0.6162, 0.0013], ["O", 0.8203, 0.2942, 0.1701], ["O", 0.5657, 0.8991, 0.2744], ["O", 0.7807, 0.8287, 0.2562], ["Hf", 0.6046, 0.0944, 0.8626], ["O", 0.6371, 0.4815, 0.0845], ["O", 0.1053, 0.3956, 0.9853], ["Hf", 0.5543, 0.4455, 0.9327], ["O", 0.2805, 0.2155, 0.0044], ["O", 0.9877, 0.9351, 0.4084], ["O", 0.2165, 0.3864, 0.7503], ["O", 0.305, 0.7959, 0.3999], ["Hf", 0.4644, 0.8673, 0.1198], ["O", 0.9991, 0.0668, 0.8696], ["O", 0.5395, 0.268, 0.8573], ["Al", 0.1766, 0.9124, 0.0879], ["O", 0.6109, 0.9074, 0.8024], ["O", 0.1987, 0.0558, 0.4777], ["Al", 0.465, 0.2845, 0.5344], ["O", 0.1402, 0.0072, 0.2131], ["O", 0.124, 0.7153, 0.2688], ["O", 0.8607, 0.4486, 0.9958], ["Hf", 0.9228, 0.9028, 0.8561], ["O", 0.6566, 0.0989, 0.67], ["O", 0.923, 0.6538, 0.6117], ["Hf", 0.0773, 0.5619, 0.3619], ["O", 0.6239, 0.6825, 0.3833]]}, "structure_after_r2scan": {"lattice_angstrom": [[11.195, 0.094, 0.033], [0.094, 11.223, -0.092], [0.033, -0.092, 10.767]], "sites_fractional": [["Hf", 0.8011, 0.6013, 0.4611], ["Al", 0.0154, 0.1002, 0.1959], ["O", 0.6604, 0.108, 0.2313], ["Hf", 0.6783, 0.9216, 0.6316], ["N", 0.0449, 0.7637, 0.8163], ["O", 0.9168, 0.4631, 0.467], ["Hf", 0.3048, 0.5017, 0.64], ["Hf", 0.8816, 0.2612, 0.9937], ["Hf", 0.6423, 0.7594, 0.91], ["O", 0.3783, 0.1955, 0.6379], ["Al", 0.3716, 0.4281, 0.3304], ["O", 0.9839, 0.1404, 0.595], ["O", 0.5244, 0.4495, 0.3007], ["O", 0.6504, 0.5591, 0.5727], ["O", 0.1203, 0.7738, 0.5783], ["O", 0.4201, 0.0795, 0.8537], ["O", 0.7777, 0.666, 0.858], ["O", 0.5309, 0.2071, 0.3992], ["O", 0.4144, 0.0162, 0.4579], ["Hf", 0.3003, 0.7734, 0.594], ["O", 0.7654, 0.7991, 0.5012], ["O", 0.052, 0.8298, 0.0547], ["O", 0.4613, 0.4358, 0.717], ["Hf", 0.3525, 0.2594, 0.8285], ["O", 0.5754, 0.9779, 0.0238], ["Hf", 0.6364, 0.2907, 0.2341], ["N", 0.02, 0.4487, 0.2417], ["O", 0.0373, 0.1868, 0.0642], ["O", 0.5339, 0.8072, 0.5821], ["Hf", 0.063, 0.6536, 0.9582], ["O", 0.3944, 0.8265, 0.9356], ["Al", 0.6767, 0.8443, 0.3739], ["Hf", 0.2835, 0.9701, 0.3327], ["Al", 0.0809, 0.4033, 0.8298], ["O", 0.313, 0.3252, 0.219], ["O", 0.9066, 0.9998, 0.1622], ["Al", 0.543, 0.6656, 0.5169], ["Hf", 0.9103, 0.3292, 0.3419], ["O", 0.9347, 0.6554, 0.1025], ["Al", 0.6153, 0.4379, 0.6683], ["Al", 0.8375, 0.5225, 0.8486], ["Hf", 0.7307, 0.9675, 0.1322], ["O", 0.2193, 0.9848, 0.9561], ["O", 0.6069, 0.3072, 0.5838], ["O", 0.7909, 0.8809, 0.9748], ["O", 0.5184, 0.2518, 0.1106], ["Al", 0.3219, 0.0603, 0.5843], ["O", 0.9756, 0.2854, 0.8254], ["N", 0.5196, 0.6183, 0.9042], ["Hf", 0.5976, 0.5968, 0.2036], ["Al", 0.3763, 0.1955, 0.1361], ["O", 0.0129, 0.1778, 0.3393], ["O", 0.2649, 0.541, 0.2847], ["O", 0.2901, 0.8412, 0.1704], ["Al", 0.056, 0.643, 0.6832], ["Al", 0.531, 0.0547, 0.3346], ["O", 0.6245, 0.7542, 0.0974], ["Al", 0.3625, 0.6696, 0.8949], ["Hf", 0.2448, 0.4478, 0.0891], ["N", 0.9984, 0.5375, 0.8038], ["Al", 0.1466, 0.1271, 0.9478], ["O", 0.7068, 0.4395, 0.8008], ["O", 0.7529, 0.1503, 0.9589], ["O", 0.3542, 0.3835, 0.4828], ["N", 0.8564, 0.9185, 0.6908], ["O", 0.936, 0.6906, 0.371], ["O", 0.1426, 0.5442, 0.5545], ["O", 0.3113, 0.9361, 0.6875], ["Hf", 0.9648, 0.8107, 0.227], ["O", 0.7748, 0.5302, 0.2695], ["Hf", 0.9439, 0.8286, 0.5538], ["Al", 0.3388, 0.9501, 0.8508], ["N", 0.3982, 0.0496, 0.212], ["O", 0.7613, 0.2558, 0.409], ["O", 0.6627, 0.0096, 0.4557], ["O", 0.3729, 0.4137, 0.9642], ["O", 0.4358, 0.6808, 0.2001], ["Al", 0.6729, 0.1722, 0.5144], ["O", 0.1846, 0.1631, 0.7897], ["Al", 0.2882, 0.7038, 0.2646], ["Al", 0.0388, 0.0759, 0.4626], ["O", 0.3961, 0.6187, 0.5196], ["Al", 0.8919, 0.512, 0.1495], ["N", 0.2883, 0.6586, 0.7414], ["Al", 0.0302, 0.1553, 0.7432], ["O", 0.2438, 0.625, 0.0092], ["O", 0.8214, 0.293, 0.1752], ["O", 0.5654, 0.9023, 0.2764], ["O", 0.7862, 0.8394, 0.2552], ["Hf", 0.6028, 0.0938, 0.8641], ["O", 0.6326, 0.4553, 0.0899], ["O", 0.1073, 0.4276, 0.9895], ["Hf", 0.5513, 0.4421, 0.9283], ["O", 0.2741, 0.213, 0.0058], ["O", 0.9882, 0.9347, 0.4069], ["O", 0.2229, 0.3857, 0.7584], ["O", 0.3072, 0.8022, 0.4], ["Hf", 0.4672, 0.8675, 0.1214], ["O", 0.0062, 0.0579, 0.8692], ["O", 0.5354, 0.2639, 0.8553], ["Al", 0.1787, 0.907, 0.084], ["O", 0.6089, 0.907, 0.8007], ["O", 0.1948, 0.0567, 0.482], ["Al", 0.4603, 0.28, 0.5321], ["O", 0.1398, 0.006, 0.2097], ["O", 0.1255, 0.7147, 0.2694], ["O", 0.8599, 0.4448, 0.9968], ["Hf", 0.9299, 0.8966, 0.859], ["O", 0.6581, 0.1007, 0.6741], ["O", 0.9137, 0.657, 0.6022], ["Hf", 0.0764, 0.5664, 0.3727], ["O", 0.6256, 0.6848, 0.3748]]}, "run_times": ["r²SCAN and HSE06 on the channel's crystal in our DFT code (4 atoms): 11 s on 16 vCPUs (Intel Xeon).", "melt, quench and vibrations of the glass with PET-MAD, 6 runs (112 atoms): 1,191 to 1,265 s each on 4 vCPUs (Intel Xeon).", "r²SCAN relaxation of the glass in our DFT code, 6 runs (112 atoms): 150 to 450 s each on 16 vCPUs (AMD EPYC).", "levels of the glass in our DFT code, once with HSE06 and twice with dielectric-dependent PBE0, 6 runs (112 atoms): 351 to 1,227 s each on 16 vCPUs (AMD EPYC, Intel Xeon).", "melt and quench of the insulator on the channel with PET-MAD, 10 runs (294 atoms): 989 to 1,937 s each on 16 vCPUs (AMD EPYC, Intel Xeon).", "r²SCAN relaxation of the stack in our DFT code, 10 runs (384 atoms): 434 to 1,218 s each on 16 vCPUs (AMD EPYC, Intel Xeon)."]}